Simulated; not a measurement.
{"formula": "Fe3Al2Si3O12", "space_group": "Ia-3d", "property": "relaxed structure and ground state", "method": {"name": "HSEsol", "program": "dft", "in_general": "The crystal is relaxed with density functional theory in a plane-wave PAW code, using HSEsol, a hybrid of PBEsol with a quarter of exact exchange at short range, with spin. DFT starts from a learned potential's guess (PET-MAD or PET-OMat) where that lies near the starting structure, and from the starting structure too where the guess goes far. A few collinear magnetic orders are tried wherever a moment survives, and the relaxation keeps the starting symmetry unless such an order lowers it. All this is at 0 K, for perfectly ordered crystals, without zero-point energy, spin–orbit coupling, a Hubbard U or long-range dispersion forces. Here r²SCAN relaxes each crystal first and searches its magnetic orders. HSEsol then relaxes it again on a coarser k-mesh, and its energy is corrected to the usual mesh by the change that r²SCAN shows between the two. In HSE06, where we tested it, that leaves an error of about 2 meV per atom in an insulator, and up to 20 in a metal. Where both functionals give a crystal no moments and a gap of over 0.15 eV, and r²SCAN shows that the coarser mesh displaces its structure, that is corrected in the same way.", "caveats": ["HSEsol keeps HSE06's screening length, which HSE06's authors chose partly by its agreement with 13 solids' measured band gaps, and this crystal may have been among them."]}, "structure": {"cell": {"a": 11.435}, "sites": [["Fe", "24c", 0.125, 0, 0.25], ["Al", "16a", 0, 0, 0], ["Si", "24d", 0.375, 0, 0.25], ["O", "96h", 0.0339, 0.0498, 0.6527]], "relaxed_in": "HSEsol", "starting_structure": "a measured one from the Crystallography Open Database", "before_relaxation": {"space_group": "Ia-3d", "cell": {"a": 11.525}, "sites": [["Fe", "24c", 0.125, 0, 0.25], ["Al", "16a", 0, 0, 0], ["Si", "24d", 0.375, 0, 0.25], ["O", "96h", 0.034, 0.049, 0.6528]]}}, "values": {"volume_Å3_per_atom": 9.35, "density_g_per_cm3": 4.42, "formation_energy_eV_per_atom": -2.643, "band_gap_eV": 3.69, "least_direct_gap_eV": 3.69, "magnetic_order": "ferrimagnetic", "net_spin_moment_μB_per_formula_unit": 4.0, "largest_atomic_spin_moment_μB": 3.56}, "measured": ["Measured at 293 K: a = 11.525 Å (Physics and Chemistry of Minerals 19, 121, 1992; COD 9006109). That crystal was made under high pressure. The relaxed volume is 2.3% smaller. In the measured cell, the relaxed fractional coordinates put every atom within 0.01 Å of its measured place."], "notes_on_the_results": {"notes": ["Relaxed Fe₃Al₂Si₃O₁₂: space group Ia-3d, 80 atoms in the primitive cell, 9.35 Å³ per atom, 4.42 g/cm³", "Neighbours: Fe has 8 O (4 at 2.21 and 4 at 2.34 Å). Al has 6 O at 1.88 Å [AlO₆ octahedron]. Si has 4 O at 1.63 Å [SiO₄ tetrahedron, angles 100 to 114°]. O has 1 Si at 1.63 Å, 1 Al at 1.88 Å (Si–O–Al 131°) and 2 Fe at 2.21 and 2.34 Å. The shortest Fe–Si distance is 2.86 Å, Fe–Al 3.20 Å, Al–Si 3.20 Å, Fe–Fe 3.50 Å and Si–Si 3.50 Å.", "Formation energy: −2.643 eV per atom, from ferromagnetic bcc Fe (space group Im-3m), fcc Al (space group Fm-3m), Si (space group Fd-3m) and O₂ molecules.", "Magnetism: undecided, since a doubled cell would be over our limit of 80 atoms, and so no order that alternates from cell to cell was tried. The results here are for the lowest order that was found without doubling the cell, which is ferrimagnetic, with a net moment of 4.00 μB per formula unit (μ₀M = 0.249 T). There too, the lowest states are too close to rank with confidence. That doubt is from r²SCAN's search. Spins are opposed in half of the Fe–Fe pairs at 3.50 Å. The moments within atomic spheres, whose radii are about 0.4 of each atom's shortest bond and so grow with it, are Fe 3.54 and −3.54; O 0.05, 0.00 and −0.04 μB. r²SCAN searched the magnetic orders from 21 collinear starts, and its best with opposed spins was then relaxed in HSEsol, as were parallel spins. In HSEsol it lies 2.9 meV per Fe below them. In r²SCAN itself, the best order with opposed spins lies 3.7 meV per Fe below parallel spins.", "This order shifts atoms by up to 0.03 Å, which is averaged out in the structure above. Before that averaging, 2/3 of Fe has 8 O at 2.18 to 2.37 Å, 1/6 has 8 O at 2.18 to 2.37 Å and 1/6 has 8 O (4 at 2.22 and 4 at 2.33 Å).", "r²SCAN had relaxed the crystal to 9.54 Å³ per atom.", "Band gap (HSEsol): 3.69 eV, direct, at a point near k = (0.37, 0.36, 0.28). Both edges belong to the minority spin. The valence bands are as high at N, to within 0.01 eV. On this structure r²SCAN's gap is 0.82 eV, and direct, at N. Here k is in the reciprocal axes of the conventional cell."], "on_the_method": {"caveats": ["Its ground state is ferrimagnetic by opposed spins, unequal in size or number, on sites that are all alike in the starting structure."]}}, "run_times": {"this_calculation": ["The learned potential PET-OMat, first guess at the structure, which DFT may not use (80 atoms): 12 s on 4 vCPUs (Intel Xeon).", "r²SCAN single point, 34 runs (80 atoms): from 16 s (3×3×3 k-mesh, spin-polarised, light settings) to 20 min (4×4×4 k-mesh, spin-polarised) on 16 vCPUs, summing to 59 min.", "r²SCAN relaxation, 5 runs (80 atoms, spin-polarised): from 29 s (3×3×3 k-mesh, 5 steps) to 4.5 min (3×3×3 k-mesh, 8 steps) on 16 vCPUs, summing to 15 min.", "HSEsol single point, 4 runs (80 atoms, 2×2×2 k-mesh, spin-polarised): 13 to 26 min each on 32 vCPUs, summing to 80 min.", "PBEsol+U single point, 4 runs (80 atoms, 4 k-points, spin-polarised): 79 to 92 s each on 4 vCPUs (Intel Xeon), summing to 5.8 min.", "PBEsol+U search for the lowest filling of the orbitals, 2 runs (80 atoms, 4 k-points, spin-polarised, light settings): 8.2 to 9.9 min each on 16 vCPUs.", "HSEsol relaxation, 2 runs (80 atoms, 2×2×2 k-mesh, spin-polarised, 9 steps): 2.5 to 3.2 h each on 32 vCPUs (Intel Xeon).", "r²SCAN single point with band energies, 2 runs (80 atoms, 4×4×4 k-mesh, spin-polarised): 4.2 min (bands at 79 k-points) and 5.8 min (bands at 52 k-points) on 16 vCPUs.", "HSEsol single point with band energies (80 atoms, 2×2×2 k-mesh, bands at 4 k-points, spin-polarised): 29 min on 32 vCPUs (AMD EPYC).", "Together these used 267 vCPU-hours."]}}